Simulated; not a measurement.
{"material": "amorphous Zr₆₉Al₁₉Ti₁₂ oxide", "family": "amorphous high-κ oxides", "design": {"base": "Zr", "second": "Ti", "second_percent": 12, "third": "Al", "third_percent": 19, "fourth": null, "fourth_percent": 0, "nitrogen": 0}, "nominal_atomic_percent": {"Al": 6.54, "O": 65.58, "Ti": 4.13, "Zr": 23.75}, "method": "One cell of this glass, which learned potentials quenched from the melt and DFT then relaxed. One cell's values scatter about the glass's. Springs kept the hot anions from pairing. So fast a quench leaves more disorder than a real glass has, and the composition may really crystallise or unmix. VASP then calculated the cells in r²SCAN+rVV10 at one k-point, without spin. A cell counts as relaxed if no force is over 0.15 eV/Å. A learned potential proposes how the ions follow a strain or a field, and directions in which it slides are pinned. That can leave one cell's modulus a fifth too high. The moduli are Voigt's averages, an upper bound. Neighbours are counted within 1.32 times the cation's usual distance to its three nearest anions, and their means are over the cations. The mean bond length averages each kind of bond's median. The formation energy is from the elements' crystals and molecules, whose runs had their own cutoff and k-meshes, with no correction. The electrons' responses are plain r²SCAN's. The spectrum is of independent electrons on a finer mesh, with the empty bands raised by HSE06's shift. Tauc's line is fitted where α is 30,000 to 200,000 per cm, and no gap is given where it ends well below the cells' lowest transitions. The index is at 633 nm, from ε∞ in a finite field, with that spectrum's dispersion.", "check_against_measurements": {"summary": "Against measurements on dense films and bulk glasses of oxides and oxynitrides, this method's mean error, and its root-mean-square error in a change, were: density 1% low and 5% (45 cases); Young's modulus 18% low and 21% (29 cases); index 1% high and 3% (34 cases); dielectric constant κ 3% low and 37% (76 cases); Tauc gap 13% low and 23% (31 cases, and 1 with no value). Over amorphous materials of all sorts, they were 1% high and 2% for 50 bond lengths, and 1% high and 13% for 53 coordination numbers. No formation energy or thermal conductivity was compared.", "properties": {"density": {"bar": "met", "least_change_taken_as_resolved": "12%"}, "Young's modulus": {"bar": "missed, with an error in a change of 21% (23% among films), against a bar of 11% and 64% for predicting no change", "least_change_taken_as_resolved": "26%"}, "refractive index": {"bar": "missed, with an error in a change of 4.1% among films, against a bar of 3.5% and 19% for predicting no change", "least_change_taken_as_resolved": "7%"}, "dielectric constant κ": {"bar": "missed, with an error in a change of 37% (45% among films), against a bar of 15% and 90% for predicting no change", "least_change_taken_as_resolved": "57%"}, "Tauc gap": {"bar": "missed, with an error in a change of 23%, against a bar of 9% and 39% for predicting no change", "least_change_taken_as_resolved": "26%"}, "mean bond length": {"bar": "missed, with an error in a change of 2.7% among films, against a bar of 2% and 22% for predicting no change", "least_change_taken_as_resolved": "4%"}, "mean coordination number": {"bar": "missed, with an error in a change of 13% (15% among films), against a bar of 10% and 69% for predicting no change", "least_change_taken_as_resolved": "17%"}}}, "known_limit": "In the comparison with measurements, five of nine films with much La or Zr had a calculated κ of 1.6 to 1.8 times the measured one, though two of LaLuO₃ had a third too little. So a rise in κ that comes from adding either may not be real.", "atoms_in_the_cell": {"Al": 6, "O": 65, "Ti": 4, "Zr": 24}, "density_g_per_cm3": 4.918, "youngs_modulus_gpa": 134.566, "mean_coordination": 5.912, "mean_bond_length_angstrom": 2.065, "formation_energy_ev_per_atom": -3.532, "static_dielectric_constant": 22.972, "refractive_index": 2.137, "tauc_gap_ev": 4.1, "bulk_modulus_gpa": 121.076, "shear_modulus_gpa": 51.175, "electronic_dielectric_constant": 4.402, "hse06_gap_between_levels_at_gamma_ev": 4.077, "failures": [], "structure_from_the_learned_potential": {"cubic_cell_side_angstrom": 10.646, "positions_angstrom": {"Al": [[2.946, 9.026, 1.143], [5.14, 2.566, 4.703], [6.007, 3.046, 1.716], [0.537, 0.105, 0.861], [9.99, 3.248, 4.62], [1.352, 2.53, 9.704]], "O": [[8.15, 9.139, 3.517], [7.225, 2.478, 8.336], [8.531, 6.632, 4.353], [3.863, 9.297, 10.255], [5.692, 7.368, 6.82], [0.197, 6.447, 1.477], [6.938, 0.656, 3.054], [7.234, 9.865, 6.072], [5.266, 6.681, 10.496], [0.245, 8.303, 3.703], [5.962, 9.609, 1.324], [9.107, 6.039, 10.097], [2.149, 4.312, 7.201], [1.221, 9.121, 0.679], [2.824, 8.423, 5.147], [8.903, 4.928, 7.512], [2.47, 3.324, 3.123], [2.923, 3.346, 9.558], [10.041, 10.49, 5.362], [8.448, 7.606, 6.556], [8.744, 3.536, 10.417], [4.002, 1.043, 9.086], [7.674, 3.568, 2.149], [5.795, 6.689, 4.018], [9.155, 0.299, 8.036], [3.896, 3.386, 5.614], [4.618, 1.204, 6.581], [5.821, 4.214, 0.355], [3.501, 7.742, 2.097], [6.31, 9.756, 8.888], [7.144, 7.384, 9.121], [0.664, 3.386, 0.543], [10.454, 2.701, 8.692], [0.162, 4.833, 5.452], [10.43, 4.077, 2.98], [9.184, 2.239, 6.094], [9.252, 1.887, 3.544], [1.923, 1.519, 7.803], [7.64, 6.299, 1.95], [7.247, 0.832, 0.031], [0.674, 5.609, 9.111], [2.157, 0.13, 5.2], [8.512, 4.304, 4.9], [3.849, 6.36, 8.392], [0.427, 7.133, 6.406], [9.669, 8.602, 9.115], [2.267, 5.806, 3.599], [0.793, 0.958, 2.334], [6.287, 4.838, 5.753], [3.408, 6.008, 5.821], [6.737, 2.115, 5.303], [9.533, 0.812, 0.715], [1.753, 7.941, 8.989], [1.399, 0.813, 10.17], [4.331, 1.163, 4.008], [0.937, 9.879, 7.375], [5.202, 9.283, 4.206], [5.48, 3.688, 3.317], [0.966, 2.434, 5.074], [2.794, 5.471, 0.604], [5.078, 4.223, 8.037], [5.13, 1.569, 1.346], [3.833, 9.299, 7.575], [3.298, 10.443, 2.172], [9.154, 8.662, 1.077]], "Ti": [[4.95, 5.67, 6.75], [9.487, 6.002, 5.967], [5.115, 10.609, 2.728], [9.768, 4.582, 9.17]], "Zr": [[9.495, 7.465, 2.651], [7.901, 10.178, 1.575], [8.183, 0.64, 4.784], [7.517, 3.424, 6.648], [0.154, 7.502, 10.219], [2.387, 10.132, 8.766], [2.176, 4.326, 5.047], [5.173, 8.005, 8.887], [3.647, 2.646, 7.638], [0.874, 8.99, 5.431], [8.107, 8.992, 8.026], [5.299, 0.305, 10.295], [7.066, 8.126, 5.017], [9.565, 2.81, 1.705], [1.908, 6.318, 7.632], [7.152, 5.921, 0.08], [2.204, 1.38, 3.557], [7.093, 5.046, 3.634], [4.061, 10.174, 5.745], [3.779, 7.202, 3.895], [8.611, 1.635, 9.403], [4.155, 4.923, 9.994], [1.494, 4.849, 1.904], [0.167, 1.124, 6.84]]}}, "structure_relaxed_by_dft": {"cubic_cell_side_angstrom": 10.655, "positions_angstrom": {"Al": [[2.969, 9.028, 1.144], [5.139, 2.565, 4.699], [5.994, 3.083, 1.71], [0.544, 0.103, 0.879], [9.995, 3.265, 4.622], [1.352, 2.538, 9.712]], "O": [[8.163, 9.109, 3.509], [7.238, 2.465, 8.345], [8.532, 6.618, 4.363], [3.877, 9.299, 10.263], [5.696, 7.39, 6.797], [0.202, 6.467, 1.482], [6.964, 0.627, 3.072], [7.232, 9.878, 6.055], [5.235, 6.713, 10.487], [0.247, 8.274, 3.737], [5.989, 9.61, 1.336], [9.1, 6.045, 10.123], [2.156, 4.344, 7.207], [1.249, 9.139, 0.667], [2.829, 8.426, 5.165], [8.908, 4.925, 7.518], [2.439, 3.321, 3.119], [2.924, 3.354, 9.558], [10.055, 10.5, 5.364], [8.467, 7.619, 6.558], [8.755, 3.522, 10.43], [4.001, 1.035, 9.102], [7.661, 3.574, 2.159], [5.803, 6.694, 4.013], [9.159, 0.306, 8.023], [3.865, 3.334, 5.612], [4.638, 1.186, 6.598], [5.817, 4.27, 0.371], [3.498, 7.73, 2.092], [6.286, 9.771, 8.847], [7.137, 7.409, 9.115], [0.658, 3.381, 0.549], [10.473, 2.719, 8.693], [0.158, 4.85, 5.439], [10.421, 4.103, 2.981], [9.186, 2.255, 6.105], [9.257, 1.905, 3.55], [1.922, 1.536, 7.82], [7.651, 6.317, 1.958], [7.3, 0.726, 10.625], [0.648, 5.635, 9.117], [2.171, 0.139, 5.231], [8.509, 4.304, 4.92], [3.851, 6.372, 8.372], [0.429, 7.138, 6.422], [9.668, 8.614, 9.121], [2.275, 5.803, 3.597], [0.818, 0.867, 2.391], [6.266, 4.822, 5.74], [3.432, 6.001, 5.793], [6.734, 2.125, 5.306], [9.56, 0.834, 0.751], [1.754, 7.951, 9.013], [1.383, 0.821, 10.185], [4.358, 1.147, 4.003], [0.934, 9.893, 7.386], [5.216, 9.268, 4.208], [5.465, 3.689, 3.321], [0.949, 2.436, 5.086], [2.765, 5.484, 0.566], [5.084, 4.226, 8.029], [5.198, 1.578, 1.312], [3.8, 9.297, 7.585], [3.353, 10.446, 2.155], [9.212, 8.681, 1.08]], "Ti": [[4.953, 5.684, 6.745], [9.49, 6.015, 5.978], [5.155, 10.588, 2.748], [9.766, 4.599, 9.186]], "Zr": [[9.5, 7.468, 2.669], [7.94, 10.186, 1.582], [8.198, 0.657, 4.813], [7.511, 3.432, 6.663], [0.139, 7.523, 10.245], [2.364, 10.13, 8.801], [2.168, 4.332, 5.056], [5.156, 8.026, 8.873], [3.652, 2.631, 7.651], [0.877, 9.003, 5.45], [8.109, 9.023, 8.022], [5.311, 0.292, 10.305], [7.069, 8.125, 5.007], [9.552, 2.828, 1.715], [1.896, 6.34, 7.656], [7.137, 5.985, 0.084], [2.226, 1.373, 3.573], [7.095, 5.05, 3.645], [4.089, 10.169, 5.772], [3.783, 7.206, 3.899], [8.636, 1.635, 9.413], [4.153, 4.943, 9.991], [1.49, 4.862, 1.902], [0.181, 1.138, 6.832]]}}, "run_times": ["melt and quench on the learned potential PET-MAD-S 1.6 (with VASP's single points, to correct its pressure), 6 runs (96 to 104 atoms): 4,837 to 7,237 s each on 4 vCPUs (AMD EPYC, Intel Xeon).", "r²SCAN+rVV10 relaxation in VASP, 6 runs (96 to 104 atoms): 248 to 662 s each on 16 vCPUs (AMD EPYC, Intel Xeon).", "r²SCAN response to a field in VASP, 4 runs (96 to 104 atoms): 1,188 to 2,237 s each on 16 vCPUs (AMD EPYC, Intel Xeon).", "r²SCAN+rVV10 force constants in VASP, 4 runs (96 to 104 atoms): 569 to 934 s each on 16 vCPUs (AMD EPYC, Intel Xeon).", "r²SCAN+rVV10 elastic constants in VASP, 6 runs (96 to 104 atoms): 644 to 1,205 s each on 16 vCPUs (AMD EPYC, Intel Xeon).", "HSE06 levels in VASP, 4 runs (96 to 104 atoms): 251 to 308 s each on 16 vCPUs (AMD EPYC).", "r²SCAN optical spectrum in VASP, 4 runs (96 to 104 atoms): 689 to 1,149 s each on 16 vCPUs (AMD EPYC, Intel Xeon)."]}